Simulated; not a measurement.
{"formula": "Nb4MoS10", "space_group": "R3m", "property": "Bader charges", "method": {"name": "r²SCAN+rVV10, with Bader's analysis of the density", "program": "our DFT code", "known_error": "In our tests on over 100 crystals, our DFT code's and VASP's mean charges of an element differed by 0.01 e in the median, and by about 0.3 e at most, in perchlorates, where our DFT code's match a calculation with all the electrons."}, "notes": ["Sites are numbered by element in the order of the structure's list, and are given only where an element's atoms differ by 0.05 e or more.", "A Bader charge is not an oxidation state: in a salt it's usually smaller, and in an alloy it also counts how the atoms share the space.", "Our own script averages the atoms' charges, and gives any maximum of the density on a bond between two like atoms of a non-metal or metalloid to those atoms.", "Electrons between the atoms, as in an electride, count as an atom's unless the density has a maximum there.", "The remaining notes are on the crystal's structure and ground state.", "r²SCAN+rVV10 can give a metal moments that are too large, or that the real one lacks, and can choose the wrong order."], "caution": "The crystal's structure or ground state is in some doubt; see the notes after the results.", "structure": {"cell": {"a": 3.31, "c": 91.705}, "sites": [["Nb", "3a", 0, 0, 0], ["Nb", "3a", 0, 0, 0.2009], ["Nb", "3a", 0, 0, 0.4003], ["Nb", "3a", 0, 0, 0.8006], ["Mo", "3a", 0, 0, 0.6004], ["S", "3a", 0, 0, 0.1168], ["S", "3a", 0, 0, 0.1511], ["S", "3a", 0, 0, 0.3162], ["S", "3a", 0, 0, 0.3504], ["S", "3a", 0, 0, 0.5172], ["S", "3a", 0, 0, 0.5514], ["S", "3a", 0, 0, 0.7165], ["S", "3a", 0, 0, 0.7507], ["S", "3a", 0, 0, 0.9172], ["S", "3a", 0, 0, 0.9502]], "relaxed_in": "r²SCAN+rVV10", "starting_structure": "a calculated one, made by putting other elements into a structure from the Materials Project or the Crystallography Open Database and relaxing it with the learned potential PET-OMat"}, "values": {"mean_charges_e": {"Nb": 1.72, "Mo": 1.36, "S": -0.82}, "charges_of_unlike_sites_e": {"S1": -0.86, "S2": -0.86, "S3": -0.87, "S4": -0.86, "S5": -0.86, "S6": -0.87, "S7": -0.86, "S8": -0.86, "S9": -0.67, "S10": -0.67}, "mean_basin_volumes_Å3": {"Nb": 12.5, "Mo": 13.1, "S": 22.7}}, "ground_state": {"method": "r²SCAN+rVV10", "program": "our DFT code", "energy_above_hull_meV_per_atom": 15, "magnetic_order": "ferromagnetic", "kind_of_order_is_decided_in_this_method": false}, "notes_on_the_results": {"notes": ["The remaining notes are on the crystal's structure and ground state.", "The crystal's relaxation moved far from the starting structure.", "The magnetic order is undecided, since the lowest states are too close to rank with confidence."]}, "run_times": {"this_property": ["Our DFT code, r²SCAN+rVV10 single point with Bader charges (15 atoms, 512 k-points, spin-polarised): 2.1 min on 16 vCPUs (AMD EPYC)."]}}